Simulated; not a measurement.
{"formula": "AgCd2GaS4", "space_group": "I-42m", "property": "point defect", "of": {"defect": "Cd on Ag's site"}, "method": {"name": "r²SCAN supercell at one k-point, searched from several starting structures in PBEsol, corrected for its size, and set against HSE06's band edges", "program": "VASP 6.6.1, with our DFT code for the band edges and the permittivity, and pydefect 0.10.1 for the correction"}, "notes": ["Charges from +1 to −1 were calculated, in a supercell of 48 atoms whose images lie 10.7 Å apart. There, at one mean-value k-point, away from Γ, VASP relaxed ten defect structures with PBEsol, and then, with r²SCAN, the best at each charge that the defect held. A relaxation stops, often at its first step in the second functional, once it is predicted to gain under 4 meV more in the first or 8 meV in the second, and that gain is counted. One that runs out of steps may have up to 50 meV left. The size correction (after Kumagai and Oba) uses a static permittivity of 9.0 to 9.2 by axis.", "Only the nearest neighbours are listed, so longer bonds may be left out.", "The remaining notes are on the crystal's structure and ground state.", "r²SCAN puts Cu's and Ag's filled d levels too high, so such a compound's gap is typically 0.6 to 1.1 eV too narrow, and can close."], "caution": "Some of these results are doubtful; see the notes after them.", "structure": {"cell": {"a": 5.829, "c": 11.036}, "sites": [["Ag", "2a", 0, 0, 0], ["Cd", "4d", 0, 0.5, 0.25], ["Ga", "2b", 0, 0, 0.5], ["S", "8i", 0.2292, 0.2292, 0.3834]], "relaxed_in": "r²SCAN", "starting_structure": "a calculated one from the Alexandria database"}, "values": {"host_band_gap_eV": 2.1, "stable_charges": [1, 0], "transition_levels": [{"charges": "+1/0", "above_valence_band_eV": 2.07, "below_conduction_band_eV": 0.03, "kind": "shallow donor"}], "formation_energy_with_fermi_level_at_valence_band_top_eV": {"+1": -1.17, "0": 0.9}, "formation_energy_with_fermi_level_in_mid_gap_eV": -0.12, "growth_for_these_energies": {"favours_the_defect": "most", "chemical_potentials_from_elements_at_0_K_eV": {"Cd": -0.85, "Ag": 0.0}, "in_equilibrium_with": ["elemental Ag", "solid AgGaS₂ from the Materials Project", "solid CdGa₂S₄ from the Materials Project"]}, "opposite_growth": {"chemical_potentials_from_elements_at_0_K_eV": {"Cd": -1.58, "Ag": -0.17}, "in_equilibrium_with": ["solid CdS from the Materials Project", "solid AgS₂ (structure by analogy)", "solid Ag₂S from the Materials Project"], "adds_to_formation_energy_eV": 0.56}}, "ground_state": {"method": "r²SCAN", "program": "our DFT code", "energy_above_hull_meV_per_atom": 1, "magnetic_order": "none"}, "notes_on_the_results": {"notes": ["Aligned by the mean electrostatic potential, HSE06's valence-band top lies 0.46 eV below r²SCAN's, and its conduction-band bottom 0.21 eV above r²SCAN's, whose gap is 1.43 eV with the supercell's settings. Unless it is said below, a deep level stays put while those edges move, so its depth changes by that edge's shift.", "The level (+1/0) is shallow: no deeper state of its electron was found by a search that began in PBEsol, and a hydrogen-like model with a calculated band mass of 0.18 free-electron masses binds it by roughly 0.029 eV.", "At a charge of +1, it has 4 S at 2.56 Å, where Ag had 4 S at 2.58 Å.", "At a charge of −1 the extra electrons spread widely from each of the search's usual starting structures that settled in PBEsol, whose conduction band lies too low. So four distorted starting structures were relaxed again at a k-point where that band lies 0.67 eV higher. The lowest structure that kept those electrons localised gave no such state back at the usual k-point, with its atoms held. A DX centre isn't ruled out.", "With the Fermi level less than 1.17 eV above the valence-band top its energy is below zero, so it would form until it had pushed the Fermi level back.", "Another form of this crystal is 2 meV per atom lower, so this one may be unstable to a distortion that this supercell can't hold."], "on_the_method": {"known_error": "This sort of defect wasn't checked systematically, but donors' levels deeper than 0.1 eV were 0.4 eV from measured ones on average, and anion vacancies' 0.6 eV; formation energies were 0.5 eV off for Schottky and Frenkel pairs, nearly all in halides, and a like calculation of neutral oxygen vacancies was 0.8 eV off."}}, "run_times": {"this_property": ["Our DFT code, r²SCAN single point (8 atoms, 75 k-points): 6 s on 4 vCPUs (AMD EPYC).", "Our DFT code, HSE06 single point with band energies (8 atoms, 75 k-points, bands at 2 k-points): 48 s on 16 vCPUs (AMD EPYC).", "Our DFT code, r²SCAN single point with band energies (8 atoms, 5×5×5 k-mesh, bands at 4 k-points): 8 s on 4 vCPUs (AMD EPYC).", "Our DFT code, r²SCAN DFPT Γ-point phonons, permittivity and Born charges with their ground state (8 atoms, 147 k-points, further k-points of its own for the field's response): 43 s on 16 vCPUs (AMD EPYC).", "pydefect, finite-size charge corrections, 10 runs: 2 s each on 4 vCPUs (AMD EPYC), summing to 20 s.", "Its runs, timed or not, include those on the perfect crystal, and any on an element, but not those behind its hull of competing phases."]}}